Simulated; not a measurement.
{"formula": "Ca2ZnWN4", "space_group": "Pmn2_1", "property": "large polarons", "method": {"name": "r²SCAN, by Fröhlich's model and Feynman's solution of it, from the band masses, the Born charges and the vibrations at Γ", "program": "dft", "known_error": "In our tests on six simple semiconductors and halides, the electrons' coupling lay within 20% of the value that follows from measurements in five (listed by Devreese, arXiv:cond-mat/0004497) and was half of it in CuCl (whose measured phonon we took from memory), and holes, edges of d or f bands and compounds of Pb, Bi or Po weren't tested."}, "notes": ["Spin–orbit coupling is left out. Where an edge is made of the levels of W, other than s levels, it can change that carrier's mass severalfold, and the other values change with the mass.", "Masses are in electron masses, at the polar phonons' energy from each band edge, and α is the Fröhlich coupling. The model leaves out short-range forces, which can trap a carrier whatever its α.", "Here k is in the reciprocal vectors of the cell that is given.", "The remaining notes are on the crystal's structure and ground state.", "The gap in r²SCAN is typically 20 to 30% too narrow, by our tests."], "caution": "Some of these results are doubtful; see the notes after them.", "structure": {"cell": {"a": 6.98, "b": 6.327, "c": 5.475}, "sites": [["Ca", "4b", 0.2477, 0.1827, 0], ["Zn", "2a", 0, 0.3376, 0.4849], ["W", "2a", 0, 0.6608, 0.9805], ["N", "2a", 0, 0.3963, 0.1231], ["N", "2a", 0, 0.6231, 0.6468], ["N", "4b", 0.2292, 0.8104, 0.0544]], "relaxed_in": "r²SCAN", "starting_structure": "a calculated one from the Alexandria database"}, "values": {"electron_frohlich_coupling": 2.37, "electron_polaron_binding_meV": 145, "electron_polaron_mass_m_e": 3.2, "hole_frohlich_coupling": 3.22, "hole_polaron_binding_meV": 199, "hole_polaron_mass_m_e": 10, "mean_longitudinal_polar_phonon_meV": 59}, "ground_state": {"method": "r²SCAN", "program": "dft", "energy_above_hull_meV_per_atom": 58, "magnetic_order": "none"}, "notes_on_the_results": {"notes": ["ε∞ is 5.24 and ε₀ is 11.8, and 1/ε∞ − 1/ε₀, as a mean over directions, is 0.105. The longitudinal polar modes that screen most lie between 27 and 104 meV. One mean stands for them only roughly.", "Electrons, at a point near k = (0, 0.12, 0): the conductivity mass is 2.0, and α uses ⟨√m⟩² = 2.0. Summed over the polar modes, α is 2.37, and with a mean phonon of 59 meV the length √(ħ/2mω) is 5.6 Å. The polaron is bound by 145 meV, and its mass is 3.2. So heavy a carrier, with so short a length, may really be a small polaron, which this model doesn't describe.", "Holes, at the zone-boundary point k = (0.5, 0.5, 0): the conductivity mass is 4.8, and α uses ⟨√m⟩² = 3.7, over 2 bands. Summed over the polar modes, α is 3.22, and with a mean phonon of 59 meV the length √(ħ/2mω) is 4.2 Å. The polaron is bound by 199 meV, and its mass is 10. The bands' mixing, which is left out, would make the polaron heavier. By direction and band, the masses run from about 1.5 to 11 or more, so one mass stands for them only roughly. So heavy a carrier, with so short a length, may really be a small polaron, which this model doesn't describe. Many carriers would lie further from the edge than the band was followed, so the conductivity mass and the polaron's mass are rough.", "Each band within 0.12 eV of an edge is calculated out to 0.4 Å⁻¹ from it, and interpolated smoothly between the calculated directions. The conductivity mass is from the carriers' mean squared speed in those bands, by Boltzmann's weights. Their kT is set to two fifths of the phonons' energy, so that a parabolic band's current would be carried at that energy.", "For the coupling and the range of masses, a band is taken as a parabola in each direction, which understates α and the polaron's mass where it flattens further out. Where it doesn't reach the phonons' energy, the parabola is fitted where it comes nearest to that, and is rough. In the coupling, a split-off band counts by its Boltzmann factor at 300 K, or is left out if it's over 0.04 eV away and flat in some direction. A polaron's mass is the conductivity mass times the factor that Feynman's whole solution gives for the ellipsoid that best fits its band.", "In this method a strain lowers the structure's energy, so it is mechanically unstable, and these values are for it undistorted.", "The remaining notes are on the crystal's structure and ground state.", "The crystal lies 58 meV per atom above another structure of this formula, one from our own calculations in space group P2_1/m."]}, "run_times": {"this_property": ["r²SCAN DFPT Γ-point phonons, permittivity and Born charges with their ground state (16 atoms, 72 k-points, further k-points of its own for the field's response): 29 s on 16 vCPUs (AMD EPYC).", "r²SCAN single point with band energies, 2 runs (16 atoms, 48 k-points): 7 s (bands at 56 k-points) and 10 s (bands at 98 k-points) on 16 vCPUs (AMD EPYC).", "r²SCAN single point with band energies, 3 runs (16 atoms, 48 k-points): from 12 s (bands at 5 k-points) to 29 s (bands at 10 k-points) on 4 vCPUs (Intel Xeon), summing to 55 s.", "r²SCAN single point with band energies, 9 runs (16 atoms, 48 k-points): from 16 s (bands at 10 k-points) to 71 s (bands at 169 k-points) on 4 vCPUs (Intel Xeon), summing to 4.0 min.", "Together these used 32 vCPU-minutes."]}}